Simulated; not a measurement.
{"formula": "GaV4S8", "space_group": "F-43m", "property": "the elastic constants, and the bulk, shear and Young's moduli, in HSE06", "method": {"name": "small strains in HSE06, starting from the crystal as relaxed in HSE06", "program": "dft", "run_in": "HSE06", "in_general": "The crystal is relaxed in HSE06, with D3 dispersion if its ground state is in HSE06+D3 or has layers, chains or molecules, and strained slightly along each independent direction, in its magnetic order. Each cell's atoms are relaxed on a coarse k-mesh, and r²SCAN's change of stress on a fine one corrects for that, except in magnetic, correlated or nearly gapless insulators. The moduli are Hill's means at 0 K. The DFT code relaxes the crystal and each strained cell's atoms, and gives the stresses. Our own scripts combine them and fit the constants."}, "caution": "Some of these results are doubtful; see the notes after them.", "structure": {"cell": {"a": 9.848}, "sites": [["Ga", "4a", 0, 0, 0], ["V", "16e", 0.3882, 0.3882, 0.3882], ["S", "16e", 0.1346, 0.1346, 0.1346], ["S", "16e", 0.6237, 0.6237, 0.6237]], "relaxed_in": "HSE06", "starting_structure": "a measured one from the Crystallography Open Database"}, "values": {"bulk_modulus_in_HSE06_in_GPa": null, "shear_modulus_in_HSE06_in_GPa": null, "Young's_modulus_in_HSE06_in_GPa": null}, "notes_on_the_results": {"notes": ["There are no reliable elastic constants in HSE06. A strained cell lies 4.5 meV per atom lower than it would if its stress were linear in the strain, so the stresses give no reliable elastic constants. That can happen where a strain lets an open shell's orbitals or spins settle into another state, or where the crystal is near an instability.", "A linear fit to the stresses all the same gives, in GPa, C₁₁ = 72.7, C₁₂ = 43.2, C₄₄ = 38.3 (atoms relaxed under strains of about 1%, averaged over magnetic domains). By those the crystal would be mechanically unstable. These numbers may be far off, and don't count as results."]}, "run_times": {"this_calculation": ["HSE06 relaxation in a fixed cell for the elastic constants, 3 runs (26 atoms, 24 k-points, spin-polarised): from 2.6 min (1 step) to 8.8 min (12 steps) on 16 vCPUs (AMD EPYC), summing to 20 min.", "HSE06 relaxation in a fixed cell for the elastic constants, 4 runs (26 atoms, 24 k-points, spin-polarised): from 3.6 min (8 steps) to 20 min (12 steps) on 32 vCPUs, summing to 43 min.", "Together these used 28 vCPU-hours."]}}